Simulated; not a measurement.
{"fragment": "MoOBr3", "formula": "MoOBr3", "face": "hexagonal MoSi₂(10-11)", "about": "Part of a network of reactions for the thermal atomic layer deposition of MoSi2 on itself. The slab was cut from the crystal at rev-vdW-DF2's lattice (a = 4.612, c = 6.600 Å), and is 6.8 Å thick, with its lowest 45% of atoms held and Si outermost. In rev-vdW-DF2 it had the lowest surface energy, by only 0.7%, of 24 endings of 6 low-index faces that aren't polar, each in its smallest cell, at chemical potentials midway between those of the film's equilibria with its two neighbouring solids. In rev-vdW-DF2's tests of this slab with Cl, CO and an adatom, a finer k-mesh than the energies' moved an energy of adsorption by up to 0.02 eV (1.5%), a wider cell (where the site was the same) by 0.02 eV (1.3%), and more held layers by 0.03 eV (2.0%), where the percentages are of those energies' mean size. The solid MoSi2 of a cycle's reactions is the usual form, against which this one's static energy is +0.028 eV an atom in rev-vdW-DF2. The film is taken to be this form of the crystal, though it may grow in another, or be amorphous.", "method": "Plane-wave PAW DFT. rev-vdW-DF2 made the structures and vibrations, from starts that learned potentials proposed, and r²SCAN+rVV10, optB88-vdW and RPBE are single points on those structures. optB88-vdW is close kin to rev-vdW-DF2, so their agreement shows little, and RPBE has no dispersion, so it binds large fragments too weakly. A star marks what is adsorbed. Each fragment is alone in its cell on a clean face, where a film that grows is crowded and rough. Energies are electronic, with no zero-point energy unless they say so. The slab is Mo18Si42, with its lowest 27 atoms held, in a cell of 1.07 nm² by 22.5 Å, with a dipole correction. Its k-mesh is 2×2 shifted for structures and 3×3 for energies, which are extrapolated from a Gaussian smearing of 0.2 eV. Each energy had a search for lower electronic states. rev-vdW-DF2's also tested for a magnet, and the other methods have spin only where it found one. Free molecules and solids were relaxed in rev-vdW-DF2 too, in cells and meshes of their own, and each method has one cutoff for them and the slab. Atoms count as bonded within 1.22 times the sum of their covalent radii plus 0.1 Å, and hollows of different stacking aren't told apart. Wavenumbers are with the slab held still, so by the reduced mass the stretch of a bond to one of its atoms is too low, by up to about half where that atom is much the lighter.", "search": "The learned potential PET-MAD relaxed 112 starts, which were made by docking it at random sites. It then tried 96 changes to the lowest. Another learned potential relaxed 144 more starts. DFT relaxed 5 of the proposed structures.", "known_errors": ["Against 9 binding energies of H, O and small molecules on Ru, Rh and Ir, derived from measurements, the mean absolute error was 0.33 eV (29% of the mean size) in rev-vdW-DF2, 0.49 (43%) in r²SCAN+rVV10, 0.33 (29%) in optB88-vdW and 0.29 (25%) in RPBE. In rev-vdW-DF2, all of them were too strong. RPBE's error is mostly that of NH₃ and two alkanes, which it binds too weakly or not at all. In rev-vdW-DF2, 7 differences between them of over 0.2 eV (0.61 on average) were 25% off, and 100% had the right sign. So rev-vdW-DF2 missed our pass mark (0.2 eV and 25%, with differences under 50% off and 85% right in sign). Trends between faces are barely tested. No measured case had a halogen, a precursor or a large ligand, or was on Mo or a compound.", "In all 26 whole reactions that were checked against tabulated enthalpies (of metal halides, carbonyls and RuO₄), all four methods put the way from the gaseous precursor to the film too far uphill, by a mean 1.6 to 1.9 eV a molecule (47% to 57% of the mean size). Their spread doesn't show this error, and how it's shared among the steps is unknown.", "A random 75 early fragments were searched again, about three times as hard and from another seed. In rev-vdW-DF2 that found a state over 0.1 eV lower (3% of a mean formation energy) in 6 of them, by at most 0.8 eV. The larger ones among them had had about 50 to 65 starts on PET-MAD, where later ones have 112."], "first_starts_that_became_something_else_on_PET-MAD": {"MoOBr2* + Br*": 45, "MoOBr* + 2 Br*": 8, "MoBr2* + Br* + O*": 1, "MoBr3* + O*": 1}, "adsorption_energy_eV": {"reaction": "MoOBr3(g) → MoOBr3*", "unpaired_electrons_in_the_gas": 1, "rev-vdW-DF2": -3.44, "r²SCAN+rVV10": -3.63, "optB88-vdW": -3.42, "RPBE": -1.48, "range": "2.15 eV, 72% of their mean size (0.21 eV without RPBE)", "signs": "agree"}, "formation_energy_eV": {"reaction": "Mo(solid) + 3 HBr(g) + H2O(g) → MoOBr3* + 2.5 H2(g)", "rev-vdW-DF2": -4.12, "r²SCAN+rVV10": -4.39, "optB88-vdW": -4.44, "RPBE": -2.4, "range": "2.04 eV, 53% of their mean size (0.32 eV without RPBE)", "signs": "agree"}, "desorption": {"about": "Whole, by detailed balance with an ideal gas, assuming that every collision sticks with no barrier, on 15 sites a nm². It may react sooner. The adsorbate's atoms vibrate harmonically on a rigid slab, with imaginary modes and those under 50 cm⁻¹ raised to that, which understates the entropy of what is loosely bound.", "°C": [200, 300, 400], "rev-vdW-DF2_zero_point_change_on_adsorbing_eV": 0.02, "free_energy_of_adsorption_at_10_Pa_eV": {"rev-vdW-DF2": [-1.88, -1.56, -1.25], "r²SCAN+rVV10": [-2.07, -1.76, -1.45], "optB88-vdW": [-1.86, -1.54, -1.23], "RPBE": [0.08, 0.39, 0.7]}, "log10_rate_constant_per_s": {"rev-vdW-DF2": [-16.4, -10.2, -5.8], "r²SCAN+rVV10": [-18.4, -11.8, -7.3], "optB88-vdW": [-16.1, -10.0, -5.7], "RPBE": [4.5, 7.0, 8.8], "range": [22.9, 18.8, 16.1], "range_without_RPBE": [2.3, 1.8, 1.6]}}, "in_rev-vdW-DF2": {"bonded": "Mo to 2 Mo and 3 Si; Br to 1 Si (×3); O to 1 Mo and 1 Si", "bonds_to_the_slab_Å": {"Mo1–Mo(s)": [2.52, 2.86], "Mo1–Si(s)": [2.57, 2.6, 2.96], "Br2–Si(s)": [2.57], "Br3–Si(s)": [2.35], "Br4–Si(s)": [2.5], "O5–Si(s)": [1.73], "O5–Mo(s)": [2.14]}, "own_bonds_Å": {"Mo1–Br2": 2.66, "Mo1–Br3": 2.78, "Mo1–Br4": 2.87, "Mo1–O5": 2.02}, "bader_charge_e": -1.97, "bader_charges_e": {"Mo1": 0.9, "Br2": -0.48, "Br3": -0.53, "Br4": -0.51, "O5": -1.34}, "work_function_eV": {"clean": 5.07, "with_it": 4.99}, "d_band_centre_of_the_bonded_atoms_when_clean_eV": -0.19, "largest_move_of_a_slab_atom_Å": 0.82, "wavenumbers_cm-1": "39 49 61 73 92 105 119 135 158 171 197 229 354 407 600", "structure_Å": "Mo1 0.00 0.00 0.68; Br2 -1.45 -1.76 2.06; Br3 2.00 -1.41 1.99; Br4 1.09 2.01 2.40; O5 -1.78 0.95 0.51; Mo(s) 0.33 -0.92 -1.65; Mo(s) -0.93 2.00 -1.15; Si(s) -1.73 -2.11 -0.47; Si(s) 1.52 1.93 -0.07; Si(s) 2.37 -0.63 -0.20; Si(s) -3.39 0.48 0.09"}, "doubts": ["Some of these results are doubtful; see the notes after them."], "notes_on_the_results": {"doubts": ["It moves an atom of the slab by 0.82 Å, so it doesn't simply lie on the face as that was cut.", "In DFT 3 of its 5 starts didn't stay whole, and the lowest of those became MoOBr2* + Br*, so this minimum may be a high and short-lived one, whose energy is no guide to how strongly the face binds it."]}, "run_times": ["a search for a fragment's poses with the learned potential PET-MAD (65 atoms): 446 s on 16 vCPUs (AMD EPYC).", "relaxations with a learned potential, and not DFT (65 atoms): 25 s on one shared H100.", "rev-vdW-DF2 relaxation of a slab, 6 runs (60 to 65 atoms): 35 to 387 s each on 16 vCPUs (AMD EPYC, Intel Xeon).", "rev-vdW-DF2 single point on a slab, with a search for lower electronic states, 3 runs (60 to 65 atoms): 17 to 202 s each on 16 vCPUs (AMD EPYC).", "r²SCAN+rVV10 single point on a slab, with a search for lower electronic states, 2 runs (60 to 65 atoms): 61 to 146 s each on 16 vCPUs (AMD EPYC, Intel Xeon).", "optB88-vdW single point on a slab, with a search for lower electronic states, 2 runs (60 to 65 atoms): 46 to 101 s each on 16 vCPUs (AMD EPYC, Intel Xeon).", "RPBE single point on a slab, with a search for lower electronic states, 2 runs (60 to 65 atoms): 34 to 38 s each on 16 vCPUs (AMD EPYC, Intel Xeon).", "rev-vdW-DF2 force constants of an adsorbate by finite differences in the DFT code (65 atoms): 462 s on 16 vCPUs (Intel Xeon)."]}